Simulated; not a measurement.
{"formula": "Sr3RuO6", "space_group": "P1", "property": "band gap", "method": {"name": "HSE06, without phonons or spin–orbit coupling", "program": "dft", "known_error": "In our one test on a magnet of a 4d or 5d metal HSE06's gap was about 2 eV wider than the measured one, and in 44 magnetic insulators of 3d metals it missed by 0.7 eV on average."}, "notes": ["The least direct gap is taken within one spin.", "Coordinates of k are in the reciprocal axes of the conventional cell.", "The remaining notes are on the crystal's structure and ground state.", "Without a U, r²SCAN can turn an insulating oxide or halide with moments into a metal.", "r²SCAN can give a metal moments that are too large, or that the real one lacks, and can choose the wrong order."], "caution": "Some of these results are doubtful; see the notes after them.", "values": {"band_gap_eV": 0.53, "gap_type": "indirect, but nearly direct", "valence_top_at": "Γ", "conduction_bottom_at": "zone-boundary point k = (0.5, 0.5, 0)", "least_direct_gap_eV": 0.55, "least_direct_gap_at": "Γ"}, "structure": {"cell": {"a": 10.19, "b": 9.986, "c": 10.17, "alpha": 79.42, "beta": 69.4, "gamma": 59.84}, "sites": [["Sr", "1a", 0, 0, 0], ["Sr", "1a", -0.0249, 0.9707, 0.3469], ["Sr", "1a", 0.0106, 0.3413, 0.0302], ["Sr", "1a", 0.0618, 0.6685, 0.8147], ["Sr", "1a", 0.1586, 1.0123, 0.5919], ["Sr", "1a", 0.2871, 0.2878, 0.3392], ["Sr", "1a", 0.3006, 0.6275, 0.4522], ["Sr", "1a", 0.3275, 0.6983, 0.0859], ["Sr", "1a", 0.3907, 1.0206, 0.8363], ["Sr", "1a", 0.3743, 0.3893, 0.9513], ["Sr", "1a", 0.5131, 0.2829, 0.5851], ["Sr", "1a", 0.5929, 0.9241, 0.4481], ["Sr", "1a", 0.6029, 0.6855, 0.259], ["Sr", "1a", 0.666, 0.983, 0.0333], ["Sr", "1a", 0.6898, 0.6485, 0.8962], ["Sr", "1a", 0.7899, 0.2945, 0.7855], ["Sr", "1a", 0.8745, 0.3601, 0.4006], ["Sr", "1a", 0.9136, 0.6425, 0.5544], ["Ru", "1a", 0.1462, 0.313, 0.6882], ["Ru", "1a", 0.3133, 1.0069, 0.1855], ["Ru", "1a", 0.4745, 0.6616, 0.6947], ["Ru", "1a", 0.6413, 0.3224, 0.2086], ["Ru", "1a", 0.819, 0.9896, 0.6841], ["Ru", "1a", 0.9714, 0.6657, 0.1914], ["O", "1a", 0.0316, 0.3237, 0.5643], ["O", "1a", 0.0311, 0.8231, 0.5783], ["O", "1a", 0.0853, 0.4452, 0.1866], ["O", "1a", 0.0701, 0.1789, 0.8219], ["O", "1a", 0.077, 0.6814, 0.3042], ["O", "1a", 0.1429, 0.1275, 0.3292], ["O", "1a", 0.1329, 0.6773, 0.0193], ["O", "1a", 0.1858, 1.0119, 0.08], ["O", "1a", 0.2187, 0.442, 0.5514], ["O", "1a", 0.2519, 0.3173, 0.8159], ["O", "1a", 0.3063, 0.816, 0.8122], ["O", "1a", 0.2975, 0.8285, 0.287], ["O", "1a", 0.3397, 0.128, 0.5951], ["O", "1a", 0.3546, 0.1566, 0.0698], ["O", "1a", 0.3589, 0.5576, 0.7002], ["O", "1a", 0.4228, 0.4441, 0.2026], ["O", "1a", 0.4286, 0.7643, 0.5288], ["O", "1a", 0.4648, 0.987, 0.2724], ["O", "1a", 0.4951, 0.8492, 0.0502], ["O", "1a", 0.5235, 0.544, 0.8731], ["O", "1a", 0.5974, 0.7654, 0.6838], ["O", "1a", 0.5821, 0.1943, 0.3374], ["O", "1a", 0.5929, 0.4422, 0.3726], ["O", "1a", 0.6171, 0.1583, 0.7939], ["O", "1a", 0.6603, 0.4982, 0.6134], ["O", "1a", 0.6992, 0.2158, 0.0468], ["O", "1a", 0.6909, 0.4761, 0.0996], ["O", "1a", 0.7334, 0.9816, 0.5512], ["O", "1a", 0.7751, 0.8398, 0.8009], ["O", "1a", 0.8081, 0.6481, 0.3627], ["O", "1a", 0.8583, 0.666, 0.0715], ["O", "1a", 0.8607, 0.2118, 0.2102], ["O", "1a", 0.8691, 0.1437, 0.5669], ["O", "1a", 0.8464, 0.8874, 0.1971], ["O", "1a", 0.9272, 0.9869, 0.8082], ["O", "1a", 0.9581, 0.4914, 0.7873]], "relaxed_in": "r²SCAN", "starting_structure": "a guess, made by putting other elements into another crystal's structure, and relaxing or resizing it with learned potentials"}, "ground_state": {"method": "r²SCAN", "program": "dft", "energy_above_hull_meV_per_atom": 0, "band_gap_eV": 0.0, "magnetic_order": "ferrimagnetic", "kind_of_order_is_decided_in_this_method": false}, "notes_on_the_results": {"notes": ["Both edges belong to the majority spin.", "HSE06 can hold up moments and open a false gap in a compound of a 4d or 5d metal that is really a metal, as many ruthenates and molybdates are.", "The structure was relaxed as a metal's, since r²SCAN leaves it no gap.", "The remaining notes are on the crystal's structure and ground state.", "The crystal's relaxation moved far from the starting structure.", "The magnetic order is undecided, since the lowest states are too close to rank with confidence.", "The ground state leaves out spin–orbit coupling, which is strong on Ru, and can change or remove the moments, and with them the order and any gap."]}, "run_times": {"this_property": ["HSE06 single point with band energies, 2 runs (60 atoms, 8 k-points, spin-polarised): 5.8 min (bands at 5 k-points) and 5.9 min (bands at 7 k-points) on 32 vCPUs (AMD EPYC).", "PBEsol+U single point, 2 runs (60 atoms, 8 k-points, spin-polarised): 30 s to 1.8 min each on 16 vCPUs (AMD EPYC).", "PBEsol+U search for the lowest filling of the orbitals (60 atoms, 8 k-points, spin-polarised, light settings): 7.1 min on 16 vCPUs (AMD EPYC).", "PBEsol+U single point, 5 runs (60 atoms, 8 k-points, spin-polarised): 66 to 83 s each on 16 vCPUs (AMD EPYC), summing to 6.2 min.", "HSE06 single point with band energies (60 atoms, 8 k-points, bands at 5 k-points, spin-polarised): 57 min on 32 vCPUs (AMD EPYC).", "Together these used 41 vCPU-hours."]}}